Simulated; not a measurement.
{"material": "amorphous SiO₂/largely crystalline HfO₂ with an oxide layer of 75% Pb and 25% Sc", "family": "dipole layers between amorphous silica and largely crystalline hafnia", "design": {"dopant": "Sc", "codopant": "Pb", "share": 75}, "added_cations_1e14_per_cm2": {"Pb": 5.44, "Sc": 1.81}, "method": "Learned potentials made this structure. NEP89 quenched the two films, and PET-MAD relaxed them, and then, with every mass set to 25 u, melted the middle of the stack at 5000 K, held it at 3200 K for 4.5 ps, cooled it to 1400 K in 9 ps and then to 100 K, and relaxed it. r²SCAN at 500 eV (PAW, Γ point, dipole correction) then relaxed it for up to 12 steps, towards 0.12 eV/Å. Atoms tagged 0 stayed where the potentials put them, and those tagged 2 moved as one body. The undoped stacks' and crystalline oxides' values were calculated beforehand in the DFT code, with the same PAW files. A threshold shift is the vacuum step of a blank, which is the same stack with a layer of HfO₂, less this stack's.", "check_against_measurements": "This method missed its check: for six elements, differences between mean shifts were 0.32 V off, where 0.25 was allowed and predicting no change gives 0.44. That supports a large change's direction, and not its size. The other quantities are unchecked. No measured shift was compared for Pb. Measured with Sc alone, in other stacks: −0.05 V for a whole film of its oxide, with fixed charge taken out (Adachi et al., ECS Transactions 11(4), 157, 2007).", "limits": "There is no silicon channel, gate metal or fixed charge, and the layer was put at the interface by hand. The potentials have no explicit long-range electrostatics. PET-MAD's energies favour large dipoles more than r²SCAN's do, so it probably exaggerates differences between layers. The slab's free faces can set its gap. The melt's height is fixed by an assumed volume for each oxide, which the added thickness mostly repeats.", "note": "This is one small glass. Its step scatters from glass to glass by 0.6 to 1.2 V, depending on the layer, so only the mean of many is a prediction. A state's shares are as the DFT code divides it among the atoms, and another division would give other shares.", "zero_of_the_shifts": "The blank only adds HfO₂ to HfO₂, which should shift nothing, yet its vacuum step lies 0.26 ± 0.05 V from that of the stack with no layer, for an unknown cause. So the zero of these shifts is unsure by about that much, and those from the blank were mostly more negative than the measured ones.", "threshold_shift_of_all_cells_V": {"mean": -0.781, "standard_error": 0.069, "cells": 127, "mean_from_the_stack_with_no_layer": -0.507}, "r2SCAN": {"vacuum_step_hafnia_less_silica_eV": 0.472, "slab_gap_eV": 3.045, "highest_filled_state_shares": {"Si": 0.0, "O": 0.9, "Hf": 0.04, "Sc": 0.0, "Pb": 0.06}, "lowest_empty_state_shares": {"Si": 0.06, "O": 0.44, "Hf": 0.0, "Sc": 0.01, "Pb": 0.5}, "threshold_shift_V": -2.337, "largest_force_left_eV_per_angstrom": 0.071, "dopants": {"Pb": {"effective_coordination_number": 3.31, "oxygen_bond_angstrom": 2.347, "share_of_its_oxygens_on_Si": 0.5, "share_of_its_oxygens_on_Hf": 0.61}, "Sc": {"effective_coordination_number": 4.9, "oxygen_bond_angstrom": 2.077, "share_of_its_oxygens_on_Si": 0.55, "share_of_its_oxygens_on_Hf": 0.45}}, "Si_O_Si_bridges": 42, "oxygens_on_one_Si": 12, "O_O_bonds": 0}, "structure_from_the_learned_potentials": {"cell_angstrom": [10.5, 10.5, 30.0], "elements": "Si O O O O Si O Si O O O O O O O O Si O O O O Si Si O Si Si Si Si O O O O O O O O O Si O O O Si Si O O O Si O Si Si Si Si O O Si O O O O O O O Si Si O O Si Si O Si O O O O O O O Hf O O O O O O Hf Hf Hf Hf Hf Hf Hf O O Hf Hf Hf Hf Hf Hf Hf Hf Hf Hf O O O O O Hf O O O Hf O O Hf O O O O O O O O O O O O O Hf O O Hf O O O O O Hf O O O O O O O O Sc O O O O Pb Sc Pb Pb O Pb Pb Pb O", "tags": "00000110011001011111111110001000100000011011111001110100100101001111111022111212111212111222212111111221221221112122111222122212221122221112211211111111111111111", "positions_angstrom": [[9.438, 1.567, 7.629], [3.667, 6.087, 7.789], [10.252, 8.343, 6.009], [7.912, 2.169, 7.782], [0.241, 3.894, 8.91], [0.812, 8.288, 12.311], [9.949, 9.183, 16.396], [0.986, 3.529, 7.537], [6.335, 0.138, 7.544], [6.664, 5.672, 11.69], [4.46, 0.19, 11.036], [3.45, 8.221, 9.312], [4.907, 9.695, 5.652], [1.349, 1.95, 11.164], [9.073, 8.654, 8.508], [1.958, 5.254, 13.398], [9.577, 6.491, 14.238], [6.682, 10.445, 11.688], [0.657, 5.325, 11.072], [4.771, 9.64, 13.577], [2.092, 7.359, 11.913], [6.35, 6.998, 10.855], [6.211, 2.927, 13.604], [1.191, 9.754, 12.809], [10.052, 4.906, 9.992], [6.342, 1.71, 7.899], [2.511, 9.424, 8.722], [1.383, 8.343, 6.212], [9.863, 0.459, 11.402], [2.467, 2.821, 7.659], [5.47, 8.047, 7.592], [5.261, 2.635, 7.083], [4.967, 3.604, 14.321], [9.355, 0.16, 6.849], [1.267, 4.969, 6.863], [10.402, 2.577, 6.773], [9.43, 6.233, 9.249], [3.481, 10.419, 6.064], [10.253, 1.352, 9.023], [1.652, 10.23, 9.814], [5.52, 6.465, 9.589], [2.72, 5.62, 6.542], [1.227, 4.319, 14.491], [8.802, 4.246, 10.825], [6.031, 1.793, 9.526], [5.414, 8.065, 11.628], [2.033, 5.723, 11.843], [7.583, 8.795, 6.263], [6.082, 9.27, 6.728], [5.803, 1.176, 10.999], [5.205, 9.605, 12.076], [9.198, 7.734, 9.83], [2.229, 6.995, 5.778], [6.855, 1.878, 14.643], [9.071, 9.065, 6.92], [2.196, 9.582, 5.493], [5.693, 2.347, 12.101], [1.453, 8.596, 7.818], [3.56, 4.339, 5.876], [7.725, 7.788, 10.527], [3.37, 10.364, 7.704], [10.263, 8.178, 10.992], [4.518, 7.212, 8.601], [3.714, 2.834, 6.562], [6.412, 5.483, 19.124], [8.975, 5.888, 12.863], [8.178, 1.14, 15.279], [8.001, 4.864, 12.115], [3.25, 5.032, 11.093], [0.512, 0.813, 10.324], [1.034, 2.845, 13.94], [3.457, 1.497, 5.633], [0.279, 9.77, 22.48], [3.783, 1.996, 22.688], [9.087, 8.445, 20.819], [0.513, 1.237, 19.889], [6.762, 9.778, 17.892], [7.282, 0.524, 24.069], [8.755, 0.181, 19.655], [7.277, 9.77, 22.482], [5.494, 3.357, 20.79], [5.55, 8.449, 20.827], [2.041, 8.984, 20.872], [5.529, 6.931, 24.5], [7.323, 4.273, 20.347], [3.781, 0.523, 24.067], [1.311, 9.093, 17.027], [9.626, 7.058, 19.303], [0.159, 9.893, 20.405], [2.03, 8.362, 22.965], [9.03, 3.115, 22.984], [9.028, 4.489, 24.454], [2.031, 1.674, 24.504], [4.864, 9.62, 17.038], [5.53, 8.361, 22.964], [7.994, 8.648, 16.552], [5.271, 2.007, 19.073], [7.214, 9.372, 19.858], [0.726, 5.33, 17.245], [2.018, 2.016, 18.822], [3.932, 9.679, 20.374], [7.279, 5.781, 24.079], [3.779, 5.781, 24.078], [3.451, 1.075, 19.858], [9.029, 6.93, 24.5], [5.528, 9.735, 24.431], [9.316, 5.772, 17.618], [2.028, 4.489, 24.453], [5.531, 3.113, 22.985], [0.351, 3.397, 18.432], [1.476, 7.057, 16.838], [0.898, 5.836, 19.271], [0.279, 5.78, 24.077], [4.948, 1.169, 17.222], [3.778, 4.521, 22.499], [0.281, 0.524, 24.068], [9.055, 3.076, 20.738], [3.151, 9.232, 15.911], [1.75, 0.598, 17.485], [0.279, 4.522, 22.498], [5.53, 4.489, 24.453], [7.28, 4.523, 22.498], [7.216, 2.822, 18.835], [0.28, 1.999, 22.689], [9.033, 9.734, 24.432], [2.029, 6.93, 24.498], [0.09, 7.614, 13.633], [3.78, 7.244, 22.683], [0.279, 7.244, 22.681], [9.03, 8.36, 22.965], [9.013, 5.585, 20.483], [8.448, 7.102, 15.192], [2.032, 3.113, 22.984], [9.031, 1.673, 24.506], [7.28, 7.244, 22.682], [7.282, 1.999, 22.69], [1.96, 4.25, 15.944], [3.682, 3.274, 18.428], [0.203, 4.252, 20.364], [5.533, 1.673, 24.507], [2.031, 9.736, 24.433], [1.996, 3.445, 20.766], [3.836, 8.952, 18.53], [3.775, 9.769, 22.48], [10.389, 5.24, 14.994], [5.802, 0.361, 20.073], [7.986, 7.832, 18.495], [9.075, 1.879, 18.676], [8.717, 1.683, 16.682], [0.414, 8.662, 18.85], [9.293, 1.029, 14.057], [7.528, 3.781, 13.178], [7.104, 5.336, 17.067], [0.505, 1.172, 13.011], [3.276, 2.977, 10.474], [8.515, 9.619, 12.982], [5.868, 8.062, 16.128], [3.822, 5.016, 20.13], [3.617, 2.322, 15.66], [4.131, 7.696, 14.591], [7.588, 10.112, 15.257]]}, "structure_after_r2SCAN": {"cell_angstrom": [10.5, 10.5, 30.0], "elements": "Si O O O O Si O Si O O O O O O O O Si O O O O Si Si O Si Si Si Si O O O O O O O O O Si O O O Si Si O O O Si O Si Si Si Si O O Si O O O O O O O Si Si O O Si Si O Si O O O O O O O Hf O O O O O O Hf Hf Hf Hf Hf Hf Hf O O Hf Hf Hf Hf Hf Hf Hf Hf Hf Hf O O O O O Hf O O O Hf O O Hf O O O O O O O O O O O O O Hf O O Hf O O O O O Hf O O O O O O O O Sc O O O O Pb Sc Pb Pb O Pb Pb Pb O", "tags": "00000110011001011111111110001000100000011011111001110100100101001111111022111212111212111222212111111221221221112122111222122212221122221112211211111111111111111", "positions_angstrom": [[9.438, 1.567, 7.629], [3.667, 6.087, 7.789], [10.252, 8.343, 6.009], [7.912, 2.169, 7.782], [0.241, 3.894, 8.91], [0.842, 8.208, 12.279], [9.948, 9.005, 16.227], [0.986, 3.529, 7.537], [6.335, 0.138, 7.544], [6.658, 5.62, 11.658], [4.462, 0.135, 11.05], [3.45, 8.221, 9.312], [4.907, 9.695, 5.652], [1.33, 1.93, 11.148], [9.073, 8.654, 8.508], [2.077, 5.144, 13.291], [9.632, 6.34, 14.154], [6.695, 10.391, 11.672], [0.632, 5.281, 11.078], [4.826, 9.523, 13.58], [2.123, 7.3, 11.841], [6.359, 6.953, 10.827], [6.233, 2.869, 13.604], [1.212, 9.667, 12.795], [10.034, 4.893, 9.983], [6.342, 1.71, 7.899], [2.511, 9.424, 8.722], [1.383, 8.343, 6.212], [9.872, 0.397, 11.382], [2.467, 2.821, 7.659], [5.47, 8.047, 7.592], [5.261, 2.635, 7.083], [5.034, 3.586, 14.344], [9.355, 0.16, 6.849], [1.267, 4.969, 6.863], [10.402, 2.577, 6.773], [9.43, 6.233, 9.249], [3.481, 10.419, 6.064], [10.253, 1.352, 9.023], [1.661, 10.235, 9.801], [5.54, 6.44, 9.546], [2.72, 5.62, 6.542], [1.329, 4.208, 14.375], [8.771, 4.194, 10.75], [6.022, 1.749, 9.527], [5.406, 8.019, 11.568], [2.058, 5.669, 11.756], [7.583, 8.795, 6.263], [6.082, 9.27, 6.728], [5.805, 1.122, 11.005], [5.225, 9.544, 12.071], [9.202, 7.726, 9.827], [2.229, 6.995, 5.778], [6.883, 1.802, 14.62], [9.071, 9.065, 6.92], [2.196, 9.582, 5.493], [5.677, 2.285, 12.111], [1.453, 8.596, 7.818], [3.56, 4.339, 5.876], [7.729, 7.758, 10.516], [3.37, 10.364, 7.704], [10.286, 8.151, 10.963], [4.518, 7.212, 8.601], [3.714, 2.834, 6.562], [6.47, 5.21, 19.016], [8.986, 5.82, 12.764], [8.175, 0.996, 15.233], [7.991, 4.793, 12.062], [3.226, 5.003, 10.909], [0.503, 0.792, 10.318], [1.131, 2.734, 13.836], [3.457, 1.497, 5.633], [0.328, 9.429, 22.331], [3.832, 1.655, 22.54], [9.131, 8.119, 20.674], [0.552, 0.914, 19.722], [6.751, 9.493, 17.798], [7.331, 0.182, 23.92], [8.786, -0.124, 19.55], [7.327, 9.428, 22.333], [5.524, 3.052, 20.637], [5.586, 8.123, 20.67], [2.079, 8.657, 20.72], [5.579, 6.589, 24.351], [7.37, 3.968, 20.207], [3.83, 0.181, 23.919], [1.302, 8.848, 16.869], [9.658, 6.769, 19.156], [0.199, 9.58, 20.274], [2.079, 8.02, 22.816], [9.08, 2.773, 22.836], [9.078, 4.147, 24.305], [2.081, 1.332, 24.355], [4.866, 9.342, 16.89], [5.58, 8.019, 22.816], [8.0, 8.453, 16.442], [5.33, 1.676, 18.949], [7.242, 9.068, 19.755], [0.77, 5.07, 17.143], [2.059, 1.719, 18.682], [3.964, 9.362, 20.232], [7.329, 5.439, 23.93], [3.829, 5.44, 23.93], [3.492, 0.763, 19.697], [9.079, 6.588, 24.351], [5.578, 9.394, 24.283], [9.352, 5.459, 17.482], [2.077, 4.147, 24.304], [5.581, 2.771, 22.836], [0.423, 3.122, 18.302], [1.414, 6.824, 16.674], [0.946, 5.577, 19.145], [0.329, 5.438, 23.929], [5.016, 0.863, 17.093], [3.828, 4.179, 22.35], [0.33, 0.182, 23.919], [9.122, 2.77, 20.578], [3.155, 8.923, 15.77], [1.796, 0.349, 17.298], [0.328, 4.18, 22.349], [5.579, 4.147, 24.304], [7.33, 4.181, 22.35], [7.251, 2.524, 18.723], [0.33, 1.658, 22.54], [9.082, 9.392, 24.284], [2.078, 6.588, 24.349], [0.146, 7.475, 13.575], [3.83, 6.903, 22.534], [0.328, 6.902, 22.532], [9.08, 8.018, 22.816], [9.062, 5.279, 20.328], [8.493, 6.907, 15.113], [2.081, 2.771, 22.836], [9.08, 1.331, 24.358], [7.329, 6.902, 22.533], [7.332, 1.657, 22.541], [2.063, 4.126, 15.817], [3.736, 2.957, 18.207], [0.26, 3.974, 20.229], [5.582, 1.332, 24.358], [2.081, 9.394, 24.284], [2.05, 3.128, 20.604], [3.855, 8.66, 18.381], [3.825, 9.428, 22.331], [10.447, 5.059, 14.828], [5.841, 0.063, 19.991], [8.049, 7.563, 18.319], [9.14, 1.591, 18.628], [8.756, 1.485, 16.624], [0.428, 8.398, 18.686], [9.289, 0.909, 14.009], [7.553, 3.688, 13.112], [7.129, 5.102, 16.948], [0.512, 1.071, 13.007], [3.263, 2.896, 10.48], [8.526, 9.492, 12.985], [5.911, 7.826, 15.96], [3.875, 4.694, 20.012], [3.701, 2.206, 15.684], [4.186, 7.464, 14.44], [7.569, 9.973, 15.171]]}, "run_times": ["melt and quench of 2 cells with the learned potential PET-MAD, 64 runs (161 atoms): 2,574 to 8,389 s each on 4 vCPUs (AMD EPYC, Intel Xeon).", "r²SCAN relaxation, 128 runs (161 atoms): 114 to 1,259 s each on 16 vCPUs (AMD EPYC, Intel Xeon).", "HSE06 single point, 4 runs (161 atoms): 429 to 962 s each on 16 vCPUs (AMD EPYC, Intel Xeon)."]}